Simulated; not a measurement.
{"formula": "Nb3Al2C", "space_group": "P4_132", "property": "vacancy", "of": {"defect": "C vacancy", "charge": 0}, "method": {"name": "r²SCAN supercell, relaxed in a fixed cell", "program": "dft", "known_error": "In 25 pure metals the vacancy's energy was 0.3 eV from the measured one on average and up to 1.1 eV off; no alloy or metallic compound was checked, and of magnetic compounds only two oxides, whose O vacancies were 0.3 and 0.9 eV too high."}, "notes": ["It is in a supercell of 48 atoms that repeats every 10.0 Å.", "In the compound the chemical potential of C is at most its element's, and wherever it is lower, the vacancy costs less by as much."], "values": {"formation_energy_with_its_atom_put_in_its_element_eV": 2.0, "the_same_with_no_atom_moved_eV": 2.07, "element_as": "graphite (space group P6_3/mmc)", "change_of_net_moment_muB": 0.0}, "structure": {"cell": {"a": 7.095}, "sites": [["Nb", "12d", 0.125, 0.2055, 0.4555], ["Al", "8c", 0.0707, 0.0707, 0.0707], ["C", "4a", 0.375, 0.375, 0.375]], "relaxed_in": "r²SCAN", "starting_structure": "a calculated one from the Materials Project"}, "ground_state": {"method": "r²SCAN", "program": "dft", "energy_above_hull_meV_per_atom": 0, "magnetic_order": "none"}, "notes_on_the_results": {"notes": ["Relaxing moves the nearest atoms: 6 Nb by under 0.01 Å on average.", "A learned potential (PET-OMat) gave DFT its first guess, and found no other low minimum by pushing the atoms around this vacancy."]}, "run_times": {"this_property": ["The learned potential PET-OMat, relaxations of a supercell with a vacancy (47 atoms, 1 defect position): 26 s on 16 vCPUs (Intel Xeon).", "r²SCAN relaxation in a fixed cell, 2 runs (3×3×3 k-mesh): 51 s (48 atoms, 3 steps) and 65 s (47 atoms, 4 steps) on 16 vCPUs (AMD EPYC).", "r²SCAN single point, 4 runs: from 11 s (24 atoms, 432 k-points) to 64 s (47 atoms, 6×6×6 k-mesh) on 16 vCPUs (AMD EPYC), summing to 3.1 min.", "r²SCAN single point, 2 runs: 6 s (24 atoms, 54 k-points) and 43 s (47 atoms, 3×3×3 k-mesh) on 4 vCPUs (AMD EPYC).", "Together these used 90 vCPU-minutes.", "Its runs, timed or not, include those on the perfect crystal, but not any shared ones behind its element's energy."]}}